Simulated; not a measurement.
{"formula": "PuO2(NO3)", "space_group": "Imm2", "property": "refractive index and optical absorption", "method": {"name": "r²SCAN+rVV10 by independent particles, moved to HSE06's gap, without excitons, local fields, phonons or spin–orbit coupling", "program": "dft", "known_error": "We have no test on magnets, and in our tests on 54 other crystals with direct gaps over 1.2 eV, it missed the refractive index measured below the gap by 3% on average."}, "notes": ["Spin–orbit coupling, which is left out, splits a partly filled f shell, and may change the gap and this spectrum markedly.", "The onsets share the error of HSE06's gap. We have no test on such magnets, and in our tests on four magnetic dioxides of actinides HSE06 missed the measured gap by 0.3 eV on average.", "The remaining notes are on the crystal's structure and ground state.", "A partly filled 5f shell has several states in r²SCAN, and a calculation can end in one that is up to 0.1 eV per atom above the lowest, with another gap and another ranking of the magnetic orders.", "r²SCAN puts the filled 5f levels of plutonium too high and the empty ones too low, so the real gap may be much wider than r²SCAN's, as it was by 1.5 to 2 eV in our tests of three dioxides.", "With spin–orbit coupling a gap in r²SCAN+rVV10 is usually too narrow, so it needn't be nearer the real one than the gap without.", "r²SCAN+rVV10 can choose the wrong magnetic order, or give one to a crystal that really has none."], "caution": "Some of these results are doubtful; see the notes after them.", "structure": {"cell": {"a": 4.985, "b": 8.842, "c": 4.453}, "sites": [["Pu", "2a", 0, 0, 0], ["N", "2b", 0, 0.5, 0.123], ["O", "2b", 0, 0.5, 0.4068], ["O", "4c", 0.279, 0, 0.4946], ["O", "4d", 0, 0.1988, 0.9979]], "relaxed_in": "r²SCAN+rVV10", "starting_structure": "a calculated one from the Alexandria database"}, "values": {"refractive_index_at_long_wavelengths": 1.78, "electronic_permittivity": 3.18, "refractive_index_at_589_nm": 1.82, "refractive_index_at_589_nm_by_polarisation": {"along a": 1.82, "along b": 1.87, "along c": 1.77}, "birefringence_at_long_wavelengths": 0.121, "birefringence_at_589_nm": 0.104, "abbe_number": 26, "onset_of_direct_absorption_at_1_per_μm_eV": 3.41, "onset_above_band_gap_eV": 0.02, "onset_of_direct_absorption_at_10_per_μm_eV": 3.6, "direct_absorption_at_589_nm_per_μm": 0, "efficiency_of_an_ideal_solar_cell_0.5_μm_thick_by_direct_absorption_percent": 1.5}, "ground_state": {"method": "r²SCAN+rVV10", "program": "dft", "energy_above_hull_meV_per_atom": 0, "magnetic_order": "antiferromagnetic"}, "notes_on_the_results": {"notes": ["Every transition is moved up by 1.97 eV, which makes the least direct gap 3.39 eV, as in HSE06. That is also its band gap.", "The transition across r²SCAN+rVV10's least direct gap is weak: its Kane energy 2|p|²/m is 0.02 eV, as a mean over polarisations (0.00 along a, 0.00 along b and 0.06 along c). No transition at that point up to 3.0 eV higher has a mean Kane energy of 1 eV.", "Some polarisation reaches 1 per μm at 3.39 eV, and each has done so by 5.95 eV. But they don't all reach it at once until 6.55 eV. By axis, it is first reached at 3.46 eV along a, 5.91 eV along b and 3.39 eV along c.", "Up to 10 eV, the mean ε₂, smoothed by 0.1 eV, has 6 peaks, of which the lowest in energy and the most prominent are 1.5 at 3.7 eV, 4.0 at 7.1 eV, 5.6 at 8.1 eV and 2.4 at 9.6 eV.", "The shift exceeds the gap that it corrects, so the strength of the absorption near the edge is uncertain. Where that absorption is strong, the index is uncertain too, even at long wavelengths. In a magnet one shift for all transitions is crude, and those within an ion's own shell, which colour many such crystals, are missing. Local fields would lower the index and the absorption most for light polarised perpendicular to its layers. In our tests on four layered semiconductors, that index less the one within the layers was 0.2 to 0.6 too high, so a large birefringence may be half the real one, and a small one many times too small or of the wrong sign. With Pu, spin–orbit coupling could lower the edge by anything from almost nothing to about 1.2 eV, and no value from this spectrum is corrected for that. If p, d or f levels of Pu form a band edge, spin–orbit coupling mixes them, which can brighten a weak or forbidden transition, though not one that parity forbids, and can shrink the spread between polarisations. r²SCAN+rVV10 misplaces the f levels of Pu, so the transitions from or to them are unreliable.", "The remaining notes are on the crystal's structure and ground state.", "The ground state's moments on plutonium are the spins alone, without the orbital moments that spin–orbit coupling brings. The real moments on plutonium, and their order, may be quite different, or they may vanish."]}, "run_times": {"this_property": ["HSE06 single point with band energies, 2 runs (14 atoms, 50 k-points, bands at 4 k-points, spin-polarised): 3.7 to 6.7 min each on 16 vCPUs (Intel Xeon).", "PBEsol+U single point, 2 runs (14 atoms, 15 k-points, spin-polarised): 18 to 21 s each on 4 vCPUs (Intel Xeon).", "PBEsol+U search for the lowest filling of the orbitals (14 atoms, 15 k-points, spin-polarised, light settings): 46 s on 4 vCPUs (Intel Xeon).", "r²SCAN+rVV10 single point with independent-particle optics, 2 runs (14 atoms, 240 k-points, spin-polarised): 1.7 min (1 k-point for the optics, 43 empty bands) and 8.0 min (67 empty bands, k·p interpolation between the k-points) on 16 vCPUs (Intel Xeon).", "Together these used 5.5 vCPU-hours."]}}